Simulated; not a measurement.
{"formula": "Sc3TaPt12", "space_group": "P4/mmm", "property": "relaxed structure and formation energy", "method": {"name": "r²SCAN", "program": "our DFT code", "known_error": "On alloys and other crystals with few anions or none in our tests, it missed measured formation enthalpies by 0.05 eV per atom and volumes by 1.5% on average. Its competing phases and elements may have used any of our builds. Put on one zero, their energies agreed within 0.13 meV per atom in nine of ten, but about one magnetic run in fifty ended in another state."}, "notes": ["A learned potential took the relaxation's first steps, and DFT finished it. No distortion of lower symmetry was looked for, except any that an order of spins or orbitals brings, so the crystal may be unstable against one.", "The values with spin–orbit coupling rest on a further run, with no atom moved. All the others leave it out. In our tests on six compounds, our DFT code and VASP differed by 0.01 eV per atom on average in the coupling's effect on the formation energy.", "The hull is built from a list of measured and predicted phases of these elements, in the same method. Most of those were relaxed by a learned potential and then loosely by DFT, which in a few left the potential's cell as it was.", "In our tests the cohesive energies of 22 transition metals missed by 0.4 eV per atom on average, and a compound carries its elements' errors in proportion.", "The states at the Fermi level are averaged over about 0.1 eV.", "A label such as Sc1 counts that element's sites, in the structure's order.", "The formation energy is relative to hcp Sc (ferromagnetic in r²SCAN, unlike the real metal; the moments lower that metal by about 40 meV per Sc atom), bcc Ta and fcc Pt.", "Our list of phases has no other structure of this formula, so none was compared."], "values": {"formation_energy_eV_per_atom": -1.047, "energy_above_hull_meV_per_atom": 0, "cohesive_energy_eV_per_atom": 6.56, "band_gap_eV": 0.0, "states_at_fermi_level_per_eV_per_atom": 0.45, "unenhanced_sommerfeld_coefficient_mJ_per_K2_per_mol_of_atoms": 1.05, "density_g_per_cm3": 17.54, "volume_Å3_per_atom": 15.72, "magnetic_order": "none", "formation_energy_with_spin_orbit_eV_per_atom": -1.018, "band_gap_with_spin_orbit_eV": 0.0, "states_at_fermi_level_with_spin_orbit_per_eV_per_atom": 0.47, "dimensions_of_bonding": 3, "is_polar": false, "nearest_neighbours_Å": {"Pt–Pt": 2.77, "Sc–Pt": 2.77, "Ta–Pt": 2.77}, "neighbours": {"Sc1 and Sc2": "12 Pt at 2.77 to 2.89 Å [cuboctahedron]", "Ta": "12 Pt (8 at 2.77 and 4 at 2.81 Å) [cuboctahedron]", "Pt1, Pt3 and Pt4": "4 Sc at 2.77 to 2.82 Å and 8 Pt at 2.81 to 2.83 Å [cuboctahedron]", "Pt2": "8 Pt at 2.77 Å and 4 Ta at 2.81 Å [cuboctahedron]", "Pt5": "2 Ta at 2.77 Å, 8 Pt (2 at 2.77, 4 at 2.81 and 2 at 2.83 Å) and 2 Sc at 2.89 Å [cuboctahedron]"}, "shortest_distances_of_other_pairs_Å": {"Sc–Sc": 3.93, "Ta–Ta": 3.98}, "lowest_mixture_of_other_formulas": [{"formula": "Sc2TaPt9", "space_group": "P4/mmm", "share_of_atoms": 0.75, "formation_energy_eV_per_atom": -1.023, "structure_is_from": "Alexandria"}, {"formula": "ScPt3", "space_group": "Pm-3m", "share_of_atoms": 0.25, "formation_energy_eV_per_atom": -1.119, "structure_is_from": "the Materials Project"}], "energy_above_that_mixture_meV_per_atom": 0}, "structure": {"cell": {"a": 3.977, "c": 15.905}, "sites": [["Sc", "1a", 0, 0, 0], ["Sc", "2g", 0, 0, 0.247], ["Ta", "1b", 0, 0, 0.5], ["Pt", "1c", 0.5, 0.5, 0], ["Pt", "1d", 0.5, 0.5, 0.5], ["Pt", "2h", 0.5, 0.5, 0.2523], ["Pt", "4i", 0, 0.5, 0.1255], ["Pt", "4i", 0, 0.5, 0.3792]], "relaxed_in": "r²SCAN", "before_relaxation": {"source": "a guess, made by putting other elements into another crystal's structure, and relaxing or resizing it with learned potentials", "space_group": "P4/mmm", "cell": {"a": 3.981, "c": 15.924}, "sites": [["Sc", "1a", 0, 0, 0], ["Sc", "2g", 0, 0, 0.2467], ["Ta", "1b", 0, 0, 0.5], ["Pt", "1c", 0.5, 0.5, 0], ["Pt", "1d", 0.5, 0.5, 0.5], ["Pt", "2h", 0.5, 0.5, 0.252], ["Pt", "4i", 0, 0.5, 0.1256], ["Pt", "4i", 0, 0.5, 0.3793]]}}, "notes_on_the_results": {"notes": ["The relaxed crystal is itself among the listed phases, one built by analogy with a form of Sc₃TaPd₁₂.", "No lower state came from starting with parallel spins."]}, "run_times": {"relaxation_and_ground_state": ["The learned potential PET-MAD, first guess at the structure, which DFT may not use (16 atoms): 15 s on 4 vCPUs (Intel Xeon).", "Our DFT code, r²SCAN single point, 2 runs (16 atoms): 22 s (32 k-points, spin-polarised) and 24 s (243 k-points, light settings) on 4 vCPUs (Intel Xeon).", "Our DFT code, r²SCAN single point, 3 runs (16 atoms): from 10 s (243 k-points, spin-polarised, light settings) to 65 s (864 k-points) on 16 vCPUs (Intel Xeon), summing to 86 s.", "Our DFT code, r²SCAN relaxation (16 atoms, 196 k-points, 4 steps): 11 s on 16 vCPUs (Intel Xeon).", "Our DFT code, r²SCAN single point with band energies (16 atoms, 196 k-points, bands at 111 k-points): 18 s on 16 vCPUs (Intel Xeon).", "Our DFT code, r²SCAN single point with density of states (16 atoms, 98 k-points, 784-point k-mesh for the density of states): 24 s on 16 vCPUs (Intel Xeon).", "Our DFT code, r²SCAN+SOC single point with density of states (16 atoms, 98 k-points, 784-point k-mesh for the density of states): 77 s on 16 vCPUs (Intel Xeon).", "Together these used 62 vCPU-minutes."]}}